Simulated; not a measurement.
{"material": "amorphous SiO₂/largely crystalline HfO₂ with an oxide layer of 50% Ga and 50% Ti", "family": "dipole layers between amorphous silica and largely crystalline hafnia", "design": {"dopant": "Ga", "codopant": "Ti", "share": 50}, "added_cations_1e14_per_cm2": {"Ga": 3.63, "Ti": 3.63}, "method": "Learned potentials made this structure. NEP89 quenched the two films, and PET-MAD relaxed them, and then, with every mass set to 25 u, melted the middle of the stack at 5000 K, held it at 3200 K for 4.5 ps, cooled it to 1400 K in 9 ps and then to 100 K, and relaxed it. r²SCAN at 500 eV (PAW, Γ point, dipole correction) then relaxed it for up to 12 steps, towards 0.12 eV/Å. Atoms tagged 0 stayed where the potentials put them, and those tagged 2 moved as one body. The undoped stacks' and crystalline oxides' values were calculated beforehand in the DFT code, with the same PAW files. A threshold shift is the vacuum step of a blank, which is the same stack with a layer of HfO₂, less this stack's.", "check_against_measurements": "This method missed its check: for six elements, differences between mean shifts were 0.32 V off, where 0.25 was allowed and predicting no change gives 0.44. That supports a large change's direction, and not its size. The other quantities are unchecked. No measured shift was compared for Ga. Measured with Ti alone, in other stacks: about +0.25 V for 1 nm of its oxide (Maeng et al., Applied Physics Letters 96, 082905, 2010).", "limits": "There is no silicon channel, gate metal or fixed charge, and the layer was put at the interface by hand. The potentials have no explicit long-range electrostatics. PET-MAD's energies favour large dipoles more than r²SCAN's do, so it probably exaggerates differences between layers. The slab's free faces can set its gap. The melt's height is fixed by an assumed volume for each oxide, which the added thickness mostly repeats.", "note": "This is one small glass. Its step scatters from glass to glass by 0.6 to 1.2 V, depending on the layer, so only the mean of many is a prediction. A state's shares are as the DFT code divides it among the atoms, and another division would give other shares.", "zero_of_the_shifts": "The blank only adds HfO₂ to HfO₂, which should shift nothing, yet its vacuum step lies 0.26 ± 0.05 V from that of the stack with no layer, for an unknown cause. So the zero of these shifts is unsure by about that much, and those from the blank were mostly more negative than the measured ones.", "threshold_shift_of_all_cells_V": {"mean": 0.102, "standard_error": 0.063, "cells": 127, "mean_from_the_stack_with_no_layer": 0.364}, "r2SCAN": {"vacuum_step_hafnia_less_silica_eV": -0.268, "slab_gap_eV": 3.026, "highest_filled_state_shares": {"O": 0.95, "Si": 0.01, "Hf": 0.04, "Ga": 0.0, "Ti": 0.0}, "lowest_empty_state_shares": {"O": 0.23, "Si": 0.01, "Hf": 0.02, "Ga": 0.01, "Ti": 0.72}, "threshold_shift_V": -0.186, "largest_force_left_eV_per_angstrom": 0.343, "dopants": {"Ga": {"effective_coordination_number": 3.81, "oxygen_bond_angstrom": 1.843, "share_of_its_oxygens_on_Si": 0.54, "share_of_its_oxygens_on_Hf": 0.31}, "Ti": {"effective_coordination_number": 4.29, "oxygen_bond_angstrom": 1.874, "share_of_its_oxygens_on_Si": 0.44, "share_of_its_oxygens_on_Hf": 0.5}}, "Si_O_Si_bridges": 38, "oxygens_on_one_Si": 19, "O_O_bonds": 0}, "structure_from_the_learned_potentials": {"cell_angstrom": [10.5, 10.5, 29.0], "elements": "O O Si Si Si O O O Si O O Si O O Si O Si O Si Si O O O O O Si O Si O O O O Si O Si Si O O Si O O O O Si O O O O O O Si O O Si O O O O O O Si O Si O Si Si O O O Si Si O O O O O O O Hf O O Hf O Hf O Hf Hf O Hf O Hf Hf O O Hf O O O Hf O O O O O O Hf O O Hf O O Hf O O Hf O Hf O Hf O Hf Hf Hf O Hf O Hf O O O Hf O O O O O O O O O Hf O O Hf O O Ga Ga O O O O Ga Ti O O O Ti O O O O O Ti Ti Ga", "tags": "1110001110011001101110100001111000000010001001111010111100111110101110002211112111212211122112112221222112211121111121111221221112121211221111121111111111111111111111", "positions_angstrom": [[4.41, 0.631, 10.658], [10.428, 1.298, 9.21], [1.646, 5.926, 11.437], [5.177, 0.056, 6.932], [10.236, 8.836, 7.318], [8.065, 0.122, 8.632], [9.73, 2.55, 11.306], [0.771, 1.4, 13.177], [3.888, 2.118, 10.946], [1.141, 4.42, 7.712], [4.697, 5.555, 5.752], [3.953, 2.368, 14.086], [0.666, 2.902, 15.114], [2.021, 5.082, 5.347], [1.091, 3.98, 6.146], [0.763, 6.862, 12.419], [0.519, 7.662, 13.825], [6.965, 6.523, 6.895], [9.461, 0.029, 9.474], [4.856, 4.63, 9.566], [1.234, 6.075, 9.815], [5.476, 10.496, 8.495], [7.944, 6.756, 9.279], [4.266, 1.364, 6.533], [8.49, 2.088, 6.903], [3.159, 6.142, 5.878], [2.283, 10.496, 5.562], [5.221, 9.938, 9.986], [1.538, 4.434, 12.03], [3.793, 3.946, 14.273], [5.528, 6.03, 10.441], [9.384, 10.019, 6.522], [2.674, 8.983, 6.076], [4.204, 9.258, 6.653], [2.622, 1.268, 6.546], [8.585, 3.684, 6.559], [8.774, 4.814, 7.739], [2.877, 6.382, 7.465], [1.522, 1.138, 9.586], [6.706, 0.15, 6.326], [2.934, 7.616, 5.194], [1.292, 8.655, 6.907], [5.301, 7.734, 12.574], [8.154, 0.487, 7.053], [1.854, 2.555, 5.967], [9.266, 10.173, 11.068], [3.294, 4.79, 9.35], [7.818, 9.633, 13.403], [4.957, 3.262, 10.417], [9.471, 7.399, 7.126], [4.885, 4.824, 15.116], [7.084, 4.106, 5.968], [3.174, 6.52, 11.511], [0.149, 9.988, 17.024], [2.422, 2.324, 10.26], [6.621, 9.667, 10.755], [10.009, 3.853, 5.713], [5.543, 4.683, 8.115], [5.384, 10.019, 14.254], [7.804, 7.129, 11.758], [7.343, 6.091, 10.626], [4.445, 8.49, 10.145], [1.213, 1.421, 14.758], [2.164, 1.002, 8.105], [4.54, 7.299, 11.26], [2.068, 5.464, 8.528], [0.621, 0.258, 15.664], [1.551, 10.437, 10.684], [10.368, 3.658, 17.992], [8.352, 6.4, 7.758], [6.032, 5.204, 6.642], [10.206, 9.215, 8.899], [9.375, 3.391, 22.162], [1.87, 10.251, 21.543], [10.126, 1.827, 20.305], [4.513, 6.362, 14.916], [9.741, 0.465, 17.959], [8.532, 5.164, 16.329], [3.312, 8.652, 21.991], [0.053, 9.111, 13.295], [10.113, 5.167, 20.129], [7.728, 1.235, 17.836], [9.954, 8.735, 23.806], [5.874, 3.79, 20.872], [1.9, 1.656, 23.468], [3.081, 1.615, 21.805], [8.703, 4.867, 18.476], [5.053, 5.84, 20.946], [7.046, 0.863, 14.176], [4.129, 3.433, 21.958], [8.687, 1.472, 21.957], [0.526, 10.49, 19.86], [5.439, 9.142, 19.178], [6.811, 4.807, 22.702], [5.951, 0.001, 20.86], [2.375, 3.232, 17.91], [9.766, 7.085, 21.921], [7.213, 7.798, 23.733], [5.937, 6.671, 22.781], [4.556, 8.74, 16.333], [9.88, 10.226, 21.666], [1.505, 3.607, 21.668], [1.981, 8.703, 23.622], [4.737, 1.532, 20.277], [4.694, 4.396, 16.65], [0.626, 6.978, 23.381], [1.724, 6.867, 21.683], [2.188, 1.664, 19.89], [6.098, 7.258, 19.631], [7.848, 3.132, 18.173], [1.893, 5.082, 23.691], [3.99, 2.08, 18.545], [7.045, 0.045, 16.239], [5.677, 1.652, 17.588], [0.873, 6.91, 19.63], [10.425, 8.579, 19.797], [8.72, 5.295, 21.923], [7.648, 6.84, 18.219], [0.941, 3.363, 19.689], [7.071, 1.974, 12.588], [3.561, 8.756, 18.197], [3.024, 5.228, 21.982], [0.512, 3.44, 23.362], [4.648, 6.816, 18.342], [8.383, 8.594, 22.328], [9.896, 1.474, 23.65], [5.03, 0.233, 16.195], [7.492, 0.404, 19.614], [7.534, 4.786, 20.174], [7.38, 10.388, 22.326], [3.505, 5.23, 18.006], [9.916, 5.265, 23.703], [10.276, 6.369, 17.782], [5.397, 8.443, 21.544], [7.46, 7.107, 21.24], [3.617, 0.251, 17.685], [3.942, 6.818, 23.043], [4.308, 0.075, 22.229], [2.862, 8.37, 20.061], [6.877, 2.21, 21.54], [5.523, 8.016, 14.619], [8.111, 2.248, 15.34], [7.285, 7.588, 15.441], [0.688, 10.324, 23.256], [6.406, 4.522, 14.559], [4.692, 3.929, 19.164], [0.233, 3.319, 12.576], [1.074, 3.707, 16.646], [1.777, 7.793, 14.892], [9.113, 4.067, 13.388], [7.546, 4.546, 10.803], [2.167, 7.193, 17.882], [0.413, 10.398, 12.095], [8.097, 3.999, 14.947], [5.298, 1.888, 14.838], [3.751, 2.117, 12.532], [1.415, 9.767, 18.031], [1.043, 6.854, 16.338], [10.076, 6.792, 14.902], [1.955, 5.27, 16.309], [2.849, 1.433, 14.906], [2.298, 5.151, 19.782], [9.884, 8.623, 16.635], [7.884, 8.994, 11.809], [8.599, 7.149, 16.518], [8.146, 3.193, 11.847]]}, "structure_after_r2SCAN": {"cell_angstrom": [10.5, 10.5, 29.0], "elements": "O O Si Si Si O O O Si O O Si O O Si O Si O Si Si O O O O O Si O Si O O O O Si O Si Si O O Si O O O O Si O O O O O O Si O O Si O O O O O O Si O Si O Si Si O O O Si Si O O O O O O O Hf O O Hf O Hf O Hf Hf O Hf O Hf Hf O O Hf O O O Hf O O O O O O Hf O O Hf O O Hf O O Hf O Hf O Hf O Hf Hf Hf O Hf O Hf O O O Hf O O O O O O O O O Hf O O Hf O O Ga Ga O O O O Ga Ti O O O Ti O O O O O Ti Ti Ga", "tags": "1110001110011001101110100001111000000010001001111010111100111110101110002211112111212211122112112221222112211121111121111221221112121211221111121111111111111111111111", "positions_angstrom": [[4.492, 0.663, 10.72], [10.413, 1.379, 9.218], [1.592, 6.107, 11.373], [5.177, 0.056, 6.932], [10.236, 8.836, 7.318], [8.065, 0.122, 8.632], [9.831, 2.542, 11.83], [1.162, 1.126, 13.166], [3.921, 2.153, 10.93], [1.141, 4.42, 7.712], [4.697, 5.555, 5.752], [3.89, 2.744, 14.001], [0.652, 3.175, 14.732], [2.021, 5.082, 5.347], [1.091, 3.98, 6.146], [0.69, 7.094, 12.286], [0.217, 7.867, 13.645], [6.965, 6.523, 6.895], [9.47, 0.066, 9.442], [4.865, 4.669, 9.569], [1.215, 6.154, 9.748], [5.476, 10.496, 8.495], [7.945, 6.809, 9.265], [4.266, 1.364, 6.533], [8.49, 2.088, 6.903], [3.159, 6.142, 5.878], [2.283, 10.496, 5.562], [5.282, 9.961, 10.003], [1.41, 4.651, 12.02], [3.608, 4.315, 14.072], [5.537, 6.068, 10.453], [9.384, 10.019, 6.522], [2.674, 8.983, 6.076], [4.204, 9.258, 6.653], [2.622, 1.268, 6.546], [8.585, 3.684, 6.559], [8.774, 4.814, 7.739], [2.877, 6.382, 7.465], [1.518, 1.17, 9.58], [6.706, 0.15, 6.326], [2.934, 7.616, 5.194], [1.292, 8.655, 6.907], [5.218, 7.89, 12.512], [8.154, 0.487, 7.053], [1.854, 2.555, 5.967], [9.166, 10.373, 11.021], [3.296, 4.829, 9.372], [7.458, 9.776, 13.424], [4.989, 3.29, 10.385], [9.471, 7.399, 7.126], [4.614, 5.273, 14.95], [7.084, 4.106, 5.968], [3.136, 6.624, 11.445], [-0.107, 10.352, 16.928], [2.469, 2.332, 10.215], [6.685, 9.624, 10.73], [10.009, 3.853, 5.713], [5.543, 4.683, 8.115], [5.081, 10.442, 14.115], [7.783, 7.212, 11.778], [7.367, 6.175, 10.635], [4.448, 8.539, 10.062], [1.264, 1.61, 14.656], [2.164, 1.002, 8.105], [4.515, 7.38, 11.199], [2.068, 5.464, 8.528], [0.481, 0.702, 15.678], [1.48, 10.456, 10.641], [10.094, 4.053, 17.741], [8.352, 6.4, 7.758], [6.032, 5.204, 6.642], [10.206, 9.215, 8.899], [9.04, 3.824, 22.001], [1.534, 10.685, 21.382], [9.804, 2.273, 20.128], [4.212, 6.81, 14.803], [9.432, 0.81, 17.821], [8.18, 5.566, 16.238], [2.977, 9.085, 21.83], [-0.517, 9.161, 12.98], [9.805, 5.564, 19.954], [7.422, 1.62, 17.699], [9.618, 9.168, 23.645], [5.541, 4.217, 20.712], [1.565, 2.09, 23.307], [2.746, 2.048, 21.644], [8.401, 5.249, 18.339], [4.715, 6.276, 20.791], [6.854, 1.132, 14.095], [3.794, 3.867, 21.796], [8.351, 1.906, 21.796], [0.17, 10.92, 19.729], [5.112, 9.586, 19.026], [6.475, 5.241, 22.541], [5.626, 0.452, 20.714], [2.085, 3.629, 17.694], [9.431, 7.518, 21.76], [6.877, 8.231, 23.572], [5.602, 7.105, 22.62], [4.26, 9.171, 16.188], [9.545, 10.66, 21.505], [1.169, 4.04, 21.507], [1.646, 9.136, 23.46], [4.419, 1.99, 20.137], [4.411, 4.806, 16.478], [0.291, 7.411, 23.22], [1.388, 7.3, 21.522], [1.875, 2.113, 19.725], [5.746, 7.702, 19.508], [7.575, 3.51, 18.046], [1.557, 5.516, 23.53], [3.68, 2.495, 18.397], [6.751, 0.402, 16.136], [5.384, 2.057, 17.462], [0.585, 7.351, 19.467], [10.087, 8.984, 19.649], [8.384, 5.728, 21.762], [7.37, 7.266, 18.11], [0.631, 3.798, 19.499], [6.981, 2.142, 12.448], [3.254, 9.181, 18.039], [2.688, 5.661, 21.821], [0.177, 3.873, 23.201], [4.349, 7.235, 18.176], [8.047, 9.028, 22.167], [9.56, 1.908, 23.489], [4.711, 0.662, 16.054], [7.206, 0.821, 19.498], [7.203, 5.206, 20.013], [7.044, 10.821, 22.165], [3.204, 5.654, 17.818], [9.581, 5.699, 23.542], [9.975, 6.778, 17.612], [5.061, 8.876, 21.383], [7.124, 7.539, 21.083], [3.308, 0.669, 17.553], [3.606, 7.252, 22.882], [3.972, 0.509, 22.068], [2.545, 8.742, 19.902], [6.539, 2.634, 21.39], [5.293, 8.442, 14.487], [7.895, 2.621, 15.24], [6.984, 7.946, 15.385], [0.352, 10.758, 23.095], [6.136, 4.98, 14.39], [4.353, 4.362, 19.001], [0.123, 3.771, 12.892], [0.813, 4.053, 16.392], [1.415, 8.24, 14.701], [8.891, 4.478, 13.377], [7.663, 4.63, 10.742], [1.874, 7.595, 17.683], [0.286, 10.566, 12.028], [7.779, 4.385, 14.871], [5.256, 2.331, 14.726], [3.707, 2.306, 12.499], [1.131, 10.133, 17.961], [0.738, 7.258, 16.173], [9.826, 7.002, 14.735], [1.636, 5.652, 16.097], [2.868, 1.842, 15.007], [1.973, 5.571, 19.58], [9.669, 9.004, 16.423], [7.946, 9.094, 11.92], [8.298, 7.535, 16.467], [8.177, 3.314, 11.878]]}, "run_times": ["melt and quench of 2 cells with the learned potential PET-MAD, 64 runs (166 atoms): 3,446 to 5,649 s each on 4 vCPUs (AMD EPYC).", "r²SCAN relaxation, 128 runs (166 atoms): 92 to 744 s each on 16 vCPUs (AMD EPYC, Intel Xeon).", "HSE06 single point, 4 runs (166 atoms): 446 to 1,304 s each on 16 vCPUs (AMD EPYC, Intel Xeon)."]}